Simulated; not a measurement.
{"formula": "LaAlSi2", "space_group": "Pnma", "property": "electric field gradients and quadrupole couplings", "method": {"name": "r²SCAN", "program": "dft", "known_error": "In our tests on 74 crystals, 83 quadrupole couplings of various elements lay typically 10% from the measured ones, and within 25% four times in five, though small ones can be far off."}, "notes": ["The gradients are for atoms at rest. Vzz is the tensor's principal value of largest size. A coupling is the size of eQVzz/h, for the isotope's tabulated quadrupole moment Q (Stone, IAEA, INDC(NDS)-0833, 2021). A site's number counts its element's sites in the structure's order."], "caution": "Some of these results are doubtful; see the notes after them.", "values": {"sites": {"La1": {"Vzz_1e21_V_per_m2": 2.53, "asymmetry": 0.41, "isotope": "139La", "quadrupole_coupling_size_MHz": 12.6, "highest_NQR_line_MHz": 2.65}, "La2": {"Vzz_1e21_V_per_m2": -2.14, "asymmetry": 0.83, "isotope": "139La", "quadrupole_coupling_size_MHz": 10.6, "highest_NQR_line_MHz": 2.11}, "Al1": {"Vzz_1e21_V_per_m2": -0.64, "asymmetry": 0.04, "Vzz_axis": "at 43° to its shortest bond (to Si)", "isotope": "27Al", "quadrupole_coupling_size_MHz": 2.28, "highest_NQR_line_MHz": 0.683}, "Al2": {"Vzz_1e21_V_per_m2": 0.42, "asymmetry": 0.9, "Vzz_axis": "along b", "isotope": "27Al", "quadrupole_coupling_size_MHz": 1.47, "highest_NQR_line_MHz": 0.396}, "Si1": {"Vzz_1e21_V_per_m2": -2.6, "asymmetry": 0.52}, "Si2": {"Vzz_1e21_V_per_m2": 1.97, "asymmetry": 0.58}, "Si3": {"Vzz_1e21_V_per_m2": 1.38, "asymmetry": 0.69}, "Si4": {"Vzz_1e21_V_per_m2": 2.56, "asymmetry": 0.12}}}, "structure": {"cell": {"a": 13.887, "b": 4.209, "c": 11.16}, "sites": [["La", "4c", 0.0563, 0.25, 0.2433], ["La", "4c", 0.3019, 0.25, 0.4637], ["Al", "4c", 0.0598, 0.25, 0.5551], ["Al", "4c", 0.3117, 0.25, 0.167], ["Si", "4c", 0.0234, 0.25, 0.96], ["Si", "4c", 0.1075, 0.25, 0.7746], ["Si", "4c", 0.2782, 0.25, 0.7455], ["Si", "4c", 0.3745, 0.25, 0.951]], "relaxed_in": "r²SCAN", "starting_structure": "a calculated one from the Alexandria database"}, "ground_state": {"method": "r²SCAN", "program": "dft", "energy_above_hull_meV_per_atom": 80, "magnetic_order": "none"}, "notes_on_the_results": {"notes": ["By Löwdin's projections, Al1's p orbital along the axis of Vzz holds 0.71 electrons, and the two across it 0.64 each on average; Al2's p orbital along the axis of Vzz holds 0.62 electrons, and the two across it 0.69 each on average. These counts move charge from anions to cations, so they compare only between sites with like neighbours, and to about 0.03 electron. In our tests an imbalance of under 0.2 electron followed the gradient poorly.", "At La1, La2, Si1, Si2, Si3 and Si4, a coarser mesh of k-points may change the gradient by up to a quarter, or by 0.04 × 10²¹ V/m² where it is small.", "Where the asymmetry is near 1, Vzz's sign and axis say little.", "The remaining notes are on the crystal's structure and ground state.", "The crystal lies 80 meV per atom above another structure of this formula, a measured one (COD 7222181) in space group P-3m1."]}, "run_times": {"this_property": ["r²SCAN single point with electric field gradients, 2 runs (32 atoms): 24 s (84 k-points) and 38 s (162 k-points) on 16 vCPUs (Intel Xeon).", "r²SCAN single point (32 atoms, 144 k-points): 92 s on 16 vCPUs (Intel Xeon).", "Together these used 41 vCPU-minutes."]}}